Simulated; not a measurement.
{"formula": "Ba2Rh3Ir2B4", "space_group": "Fmmm", "property": "orbital make-up of the electronic states", "method": {"name": "r²SCAN, with Löwdin's projections of the states", "program": "our DFT code", "known_error": "In our tests on 61 crystals, our DFT code and VASP agreed within 0.05 eV on a centre and 1 point on a share nine times in ten, but another choice of orbitals often changes a share by 10 to 60% of itself, and typically moves a centre by 0.1 eV, or by 0.3 for an early metal's d and 0.7 for a metal's p."}, "notes": ["Our DFT code projects the states on free atoms' orbitals, made orthogonal by Löwdin's method, and our own script averages over energy, so counts and shares are approximate.", "A shell's centre is the mean energy of the middle 80% of its filled states, over all its element's atoms, and its marks are the means around their 10% and 90% points. Its count includes its share of the bonds, so a formally empty shell has one too.", "Energies are from the Fermi level, and states are counted down to −12 eV, or −17 for Ba 5p and B 2p. A shell may have gaps between its marks, so its centre is a mean and needn't be a level. Weight in a distant band can pull a mark far out, and the centre too.", "Densities of states are of both spins, and are converged to about 5%, except beside narrow peaks and in dips. Those at the Fermi level are averaged over about 0.1 eV, so beside a steep edge they take in its tail.", "The rest of the states lies in shells that aren't named, such as most elements' outer s, or in no orbital, as between the atoms. Most metals' empty p shells aren't projected on, so their neighbours' counts and shares take in part of that weight.", "The empty d shell of Ba is projected on for the shares, and not for the counts.", "The d shell of Ba is wide enough to take in part of the neighbours' states, so its weight at the Fermi level can be too high.", "These states are calculated without spin–orbit coupling, which would split Ba 5p and Ir 5d."], "values": {"filled_shells": {"Ba 5p": {"electrons_per_atom": 5.9, "centre_eV": -13.01, "lower_mark_eV": -14.0, "upper_mark_eV": -10.5}, "Rh 4d": {"electrons_per_atom": 8.3, "centre_eV": -2.58, "lower_mark_eV": -5.4, "upper_mark_eV": -1.1}, "Ir 5d": {"electrons_per_atom": 7.9, "centre_eV": -3.55, "lower_mark_eV": -6.7, "upper_mark_eV": -1.4}, "B 2p": {"electrons_per_atom": 2.5, "centre_eV": -3.74, "lower_mark_eV": -6.8, "upper_mark_eV": -0.7}}, "states_at_the_fermi_level_per_eV_per_atom": 0.41, "mean_states_per_eV_per_atom_in_ranges_from_the_fermi_level": {"−1.5 to 0 eV": 0.66, "−0.3 to 0 eV": 0.42, "0 to 0.3 eV": 0.25, "0 to 1.5 eV": 0.24}, "shares_at_the_fermi_level_percent": {"B 2p": 34, "Rh 4d": 31, "Ir 5d": 13, "Ba 5d": 10, "the rest": 12}, "states_at_the_fermi_level_per_eV_per_atom_of_its_element": {"Ba 5d": 0.23, "Rh 4d": 0.46, "Ir 5d": 0.29, "B 2p": 0.38}}, "structure": {"cell": {"a": 5.599, "b": 10.525, "c": 11.311}, "sites": [["Ba", "8i", 0, 0, 0.357], ["Rh", "4a", 0, 0, 0], ["Rh", "8e", 0.25, 0.25, 0], ["Ir", "8f", 0.25, 0.25, 0.25], ["B", "16m", 0, 0.1677, 0.1283]], "relaxed_in": "r²SCAN", "starting_structure": "a calculated one, made by putting other elements into a structure from the Materials Project or the Crystallography Open Database and relaxing it with the learned potential PET-OMat"}, "ground_state": {"method": "r²SCAN", "program": "our DFT code", "energy_above_hull_meV_per_atom": 7, "magnetic_order": "none"}, "notes_on_the_results": {"notes": ["Within 1.5 eV of the Fermi level the density of states, per eV and atom and averaged over about 0.1 eV, is highest (1.32) at −1.30 eV. Within 1.5 eV of the Fermi level it is lowest (0.066) at +0.40 eV."]}, "run_times": {"this_property": ["Our DFT code, r²SCAN single point with density of states, 2 runs (11 atoms, 8×8×8 k-mesh, 15×15×15 k-mesh for the density of states): 34 to 41 s each on 16 vCPUs (AMD EPYC).", "Of these, the runs added for the analysis of the shells (methods run: r²SCAN) used 9.1 vCPU-minutes.", "Of these, the runs added for the analysis of the Fermi level (methods run: r²SCAN) used 11 vCPU-minutes.", "A calculation may also rest on runs that weren't added for it."]}}